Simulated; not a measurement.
{"formula": "Rb2NaCrCl6", "space_group": "Fm-3m", "property": "magnetic ordering temperature, exchange couplings and magnons", "method": {"name": "r²SCAN+U+rVV10 (U = 1 eV on Cr) fit to collinear orders' energies, with a classical Monte Carlo", "program": "The DFT code and UppASD 6.0.2", "known_error": "On oxides and fluorides with a U it was mostly too low, and came within a quarter of the measured ordering temperature for 7 of 9 in our first test but only 1 of 11 in a second, where it gave 0.1 to 2 times the measured one, and it was far too high for a ferromagnetic iodide."}, "notes": ["The couplings are from the energies of collinear orders, with the relaxed crystal held. 8 runs were made, in cells of up to 40 atoms. The k-meshes have 12 to 36 points.", "The Curie–Weiss temperature is much rougher than an ordering temperature, and can have the wrong sign where couplings compete.", "A coupling's neighbours are the number of such pairs that an atom of its first site has, on average.", "With the same couplings, quantum spins S would have mean-field and Curie–Weiss temperatures (S + 1)/S times as large as these classical ones.", "With a U the couplings and magnons may still be too strong. Classical spins order too low, which can hide that in the temperature.", "The remaining notes are on the crystal's structure and ground state.", "In our tests on five chlorides and bromides, the gap in r²SCAN with a U was up to 1.5 eV too narrow.", "r²SCAN+U+rVV10 can choose the wrong magnetic order, or give one to a crystal that really has none."], "caution": "Some of these results are doubtful; see the notes after them.", "structure": {"cell": {"a": 10.052}, "sites": [["Rb", "8c", 0.25, 0.25, 0.25], ["Na", "4a", 0, 0, 0], ["Cr", "4b", 0.5, 0.5, 0.5], ["Cl", "24e", 0.266, 0, 0]], "relaxed_in": "r²SCAN+U+rVV10 (U = 1 eV on Cr)", "starting_structure": "a calculated one from the Materials Project"}, "values": {"neel_temperature_K": null, "mean_field_temperature_K": 2.9, "curie_weiss_temperature_K": -8.7, "model_keeps_the_order": true, "magnon_bandwidth_meV": 0.99, "fastest_magnon_speed_km_per_s": 0.76, "mean_spins_with_what_they_induce_μB": {"Cr": 3.0}, "chief_couplings": [{"pair": "Cr–Cr", "distance_Å": 7.11, "neighbours": 12, "spins": "67% opposed", "J_meV": -0.19}]}, "ground_state": {"method": "r²SCAN+U+rVV10", "program": "dft", "energy_above_hull_meV_per_atom": 0, "magnetic_order": "antiferromagnetic"}, "notes_on_the_results": {"notes": ["They are fitted to E = −Σ J e·e over pairs of unit vectors, so a positive J favours parallel spins. There is 1 coupling, out to 7.1 Å, which takes in those of longer bonds. The fit misses the energies by 0.01 meV per spin, where those energies span 1.5 meV per spin.", "All of one atom's couplings add up to: Cr +0.75 meV. In such a sum each counts as positive where it favours this order. In the model, parallel spins lie 1.5 meV per spin above this order, with the structure held.", "In the model this order is stable against every small turn, so no spiral, canting or other order lies lower.", "In a classical Monte Carlo (UppASD) it orders at 0.95 K, against 2.9 K in mean field. In two directions or three the order has next to no stiffness against a slow twist, since its couplings are weak there, or cancel. The Monte Carlo's figure then rests on what little holds the order together, and on the shape of the sample that was simulated, so it isn't given as a value. Whether and where the real crystal orders would also depend on quantum fluctuations and on the anisotropy, which is left out.", "The magnons are from linear spin-wave theory without anisotropy. The long waves' speed in the slowest direction couldn't be settled.", "The remaining notes are on the crystal's structure and ground state.", "The spins lie 7.1 Å or more apart and hardly couple, so they would be paramagnetic at all but the lowest temperatures."]}, "run_times": {"this_property": ["r²SCAN+U+rVV10 single point, 4 runs (20 atoms, spin-polarised): from 14 s (25 k-points) to 44 s (36 k-points) on 4 vCPUs (Intel Xeon), summing to 1.7 min.", "r²SCAN+U+rVV10 single point, 4 runs (40 atoms, spin-polarised): from 8 s to 27 s (both of those: 16 k-points) on 16 vCPUs, summing to 76 s.", "UppASD, classical Heisenberg Monte Carlo temperature scan with the model's ground state and spin waves (2 spins and 12 couplings per cell, supercells of some thousands of spins): 19 s on 16 vCPUs (Intel Xeon).", "Together these used 32 vCPU-minutes."]}}